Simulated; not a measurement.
{"formula": "Na3PS4", "space_group": "P-42_1c", "property": "the electronic and static permittivities, Born charges and optical vibrations at Γ", "method": {"name": "the dielectric response, starting from the crystal as relaxed in HSE06+D3", "program": "our DFT code", "run_in": "HSE06+D3", "as_run": ["Our DFT code calculated the response to a field and the vibrations at Γ by perturbation theory in HSE06+D3, for the relaxed crystal. The force constants come from a coarser k-mesh than usual, and are corrected by the change that r²SCAN shows between the two."], "by_quantity": ["birefringence: HSE06+D3, of the electrons alone, at long wavelengths; in size", "refractive index: HSE06+D3, of the electrons alone, at long wavelengths"], "in_general": "Perturbation theory gives the electronic permittivity and, except in most magnets, the Born charges. Where it can't take the ground state's functional, another stands in. Harmonic vibrations give the ions' part. Against measurements, r²SCAN's electronic permittivity was typically 5% off (HSE06's 2%), at worst 31% high or 66% low, and the top frequency 3%. Across 120 crystals, r²SCAN's static permittivity was typically 4% off below 20, and 21% above. Our DFT code gives the electrons' response and force constants. A repeat uses VASP. Our own scripts take slopes where runs give only forces or Berry phases, impose symmetry and sum rules, find the modes, and apply Gonze and Lee's formulas."}, "notes": ["Our DFT code calculated the response to a field and the vibrations at Γ by perturbation theory in HSE06+D3, for the relaxed crystal. The force constants come from a coarser k-mesh than usual, and are corrected by the change that r²SCAN shows between the two."], "structure": {"cell": {"a": 6.761, "c": 6.899}, "sites": [["Na", "2a", 0, 0, 0], ["Na", "4d", 0, 0.5, 0.07], ["P", "2b", 0, 0, 0.5], ["S", "8e", 0.156, 0.1928, 0.3306]], "relaxed_in": "HSE06+D3", "starting_structure": "a measured one from the Crystallography Open Database"}, "values": {"electronic_permittivity": 3.98, "static_permittivity": 8.3, "refractive_index": 1.996, "birefringence": 0.009, "lowest_optical_vibration_at_Γ_in_cm⁻¹": 34, "highest_vibration_at_Γ_without_the_longitudinal_shift_in_cm⁻¹": 587, "highest_vibration_at_Γ_with_the_longitudinal_shift_in_cm⁻¹": 589}, "notes_on_the_results": {"notes": ["Electronic permittivity ε∞, with the ions held: 4.00 in the plane of a and b and 3.96 along c, with a mean of 3.98. Well below the gap and above the vibrations, the mean gives a refractive index of 1.996, and the birefringence is 0.009, with the lower index for a field along c.", "Born charges in e, as means over directions: Na1 +1.21 (principal values +1.11, +1.11 and +1.41), Na2 +1.15 (principal values +1.05, +1.06 and +1.35), P +2.76, S −1.57 (principal values −2.20, −1.27 and −1.24).", "Static permittivity, with the ions free and the cell held: 8.58 in the plane of a and b and 7.84 along c, with a mean of 8.34. Of the 4.35 that the ions add to the mean, 1.06 comes from the vibration at 93 cm⁻¹ (kinetic energy 63% Na and 30% S), 0.79 from that at 111 cm⁻¹ (46% S and 45% Na) and 0.69 from that at 111 cm⁻¹ (83% Na and 12% S). The polar vibrations' mean frequency, weighted by what each adds and taken over inverse squares, is 125 cm⁻¹. That leaves out those under 93 cm⁻¹, which together add only 0.07.", "Optical vibrations at Γ, without the longitudinal shift, run from 34 to 587 cm⁻¹, and number 45. The lowest one's kinetic energy is 66% Na and 33% S, and the highest one's 65% P and 34% S. With the field that a long polar wave brings, the highest frequency in any direction is 589 cm⁻¹."]}, "run_times": {"this_calculation": ["Our DFT code, HSE06+D3 DFPT Γ-point phonons with their ground state (16 atoms, 3×3×3 k-mesh): 2.2 min on 32 vCPUs (Intel Xeon).", "Our DFT code, r²SCAN DFPT Γ-point phonons with their ground state, 2 runs (16 atoms): 20 s (3×3×3 k-mesh) and 38 s (48 k-points) on 16 vCPUs (Intel Xeon).", "Our DFT code, HSE06 single point (16 atoms, 3×3×3 k-mesh): 15 s on 16 vCPUs (Intel Xeon).", "Our DFT code, HSE06 DFPT permittivity and Born charges with their ground state (16 atoms, 3×3×3 k-mesh, 4×4×4 k-mesh for the field's response in a reduced basis, 8×8×8 k-mesh for the sum of the electric susceptibility, 2×2×2 k-mesh for the exact exchange in that response): 17 min on 32 vCPUs (Intel Xeon).", "Together these used 11 vCPU-hours."]}}